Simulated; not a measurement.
{"formula": "AgGaP2S6", "space_group": "C2", "property": "large polarons", "method": {"name": "r²SCAN+rVV10, by Fröhlich's model and Feynman's solution of it, from the band masses, the Born charges and the vibrations at Γ, with the response to a field in r²SCAN", "program": "dft", "known_error": "In our tests on six simple semiconductors and halides, the electrons' coupling lay within 20% of the value that follows from measurements in five (listed by Devreese, arXiv:cond-mat/0004497) and was half of it in CuCl (whose measured phonon we took from memory), and holes, edges of d or f bands and compounds of Pb, Bi or Po weren't tested."}, "notes": ["Masses are in electron masses, at the polar phonons' energy from each band edge, and α is the Fröhlich coupling. The model leaves out short-range forces, which can trap a carrier whatever its α.", "Here k is in the reciprocal vectors of the cell that is given.", "The remaining notes are on the crystal's structure and ground state.", "r²SCAN+rVV10 puts Cu's and Ag's filled d levels too high, so such a compound's gap is typically 0.6 to 1.1 eV too narrow, and can close."], "caution": "Some of these results are doubtful; see the notes after them.", "values": {"electron_frohlich_coupling": 0.967, "electron_polaron_binding_meV": 27, "electron_polaron_mass_m_e": 0.45, "hole_frohlich_coupling": 1.59, "hole_polaron_binding_meV": 44, "hole_polaron_mass_m_e": 1.3, "mean_longitudinal_polar_phonon_meV": 27}, "structure": {"cell": {"a": 6.043, "b": 10.476, "c": 6.781, "beta": 106.72}, "sites": [["Ag", "2a", 0, 0, 0], ["Ga", "2a", 0, 0.6658, 0], ["P", "4c", 0.0554, 0.3333, 0.1706], ["S", "4c", 0.2174, 0.5035, 0.2537], ["S", "4c", 0.2316, 0.6796, 0.7493], ["S", "4c", 0.2431, 0.3163, 0.7492]], "relaxed_in": "r²SCAN+rVV10", "starting_structure": "a calculated one, made by putting other elements into a structure from the Materials Project or the Crystallography Open Database and relaxing it with the learned potential PET-OMat"}, "ground_state": {"method": "r²SCAN+rVV10", "program": "dft", "energy_above_hull_meV_per_atom": 18, "magnetic_order": "none"}, "notes_on_the_results": {"notes": ["ε∞ is 6.57 and ε₀ is 12.5, and 1/ε∞ − 1/ε₀, as a mean over directions, is 0.0675. The longitudinal polar modes that screen most lie between 18 and 71 meV. One mean stands for them only roughly.", "Electrons, at Γ: the conductivity mass is 0.38, and α uses ⟨√m⟩² = 0.39. Summed over the polar modes, α is 0.97, and with a mean phonon of 27 meV the length √(ħ/2mω) is 19.0 Å. The polaron is bound by 26.7 meV, and its mass is 0.45.", "Holes, at the zone-boundary point k = (0, 1, 0): the conductivity mass is 0.87, and α uses ⟨√m⟩² = 1.0. Summed over the polar modes, α is 1.59, and with a mean phonon of 27 meV the length √(ħ/2mω) is 11.6 Å. The polaron is bound by 44.0 meV, and its mass is 1.3. With the band's anisotropy, the coupling is taken to add to the polaron's mass as α = 1.96 would in a round band. By direction and band, the masses run from about 0.45 to 3.6 or more, so one mass stands for them only roughly. Another valley at a point near k = (0.46, 0.67, −0.37), 0.13 eV further from the gap, is left out.", "With so narrow a calculated gap, ε∞ and a light band's mass can be far off, and the polarons' values with them.", "The remaining notes are on the crystal's structure and ground state.", "The crystal lies 18 meV per atom above another structure of this formula, one built by analogy with a form of AgGaP₂Se₆, in space group Pbca."]}, "run_times": {"this_property": ["r²SCAN+rVV10 finite-difference Γ-point phonons with their ground state (10 atoms, 80 k-points): 90 s on 16 vCPUs (Intel Xeon).", "r²SCAN DFPT permittivity and Born charges with their ground state (10 atoms, 80 k-points, further k-points of its own for the field's response): 40 s on 16 vCPUs (Intel Xeon).", "r²SCAN+rVV10 single point with band energies, 2 runs (10 atoms, 48 k-points, bands at 105 k-points): 10 to 11 s each on 16 vCPUs (Intel Xeon).", "r²SCAN+rVV10 single point with band energies, 3 runs (10 atoms, 48 k-points): from 12 s to 16 s (both of those: bands at 17 k-points) on 4 vCPUs (Intel Xeon), summing to 42 s.", "Together these used 43 vCPU-minutes."]}}